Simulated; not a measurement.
{"series": "Guests put into the same voids of amorphous Pd₈₀Si₂₀", "what_changes": "the guest", "about": "These values are gathered from the members' own records, and the series may have further members that aren't given here. A pair of members is compared in the methods that have both. The methods disagree on it if two put it in opposite orders, each by more than any stated margin, and it's otherwise too close to tell if one is within that margin. Signs are counted likewise. A percentage is null where the mean size is within the margin. Agreement between methods doesn't show that they're right.", "quantities": [{"quantity": "the mean solution energy of an extra atom that was put into a void, against its element, in eV", "methods_and_checks": ["Plane-wave PAW DFT, on paths that a learned potential proposed, in cells of 100 to 120 atoms that learned potentials quenched. The other methods are single points on them, and PBEsol's and RPBE's are scaled to their own volumes. This missed its check. In 16 scored cases in Pd–Cu–Si and Fe–Ni–B glasses, the main method's mean barrier was on average 58% from the measured activation energy of diffusion (as tabulated by Faupel et al., Rev. Mod. Phys., 2003), and too low in all, where our mark was 25%. So these single hops' barriers and rates shouldn't be taken for those of long-range diffusion. Changes between guests in one glass were off by a mean of 0.84 eV, or 95% of their measured size, and 29 of the 45 over 0.3 eV had the right sign. No solution energy was checked. Sites differ, so in nitrides and carbides a case's mean solution energy has a standard error of about 0.24 eV (34% of its typical size), and its mean barrier one of 0.23 eV (18%). In other hosts those are 0.16 eV (26%) and 0.18 eV (16%)."], "members": [{"member": "Be", "r²SCAN": -0.68, "PBEsol": -0.82, "RPBE": -0.71}, {"member": "B", "r²SCAN": -0.21, "PBEsol": -0.45, "RPBE": -0.22}, {"member": "Na", "note": "In 3 of 6 places it took a host atom's site.", "PBEsol": 0.79, "RPBE": 0.55}, {"member": "Mg", "note": "In 1 of 6 places it took a host atom's site. Its record has doubts on 1 of 6 places.", "PBEsol": -0.92, "RPBE": -1.0}, {"member": "Al", "note": "In 1 of 6 places it took a host atom's site. Its record has doubts on 1 of 6 places.", "r²SCAN": -1.33, "PBEsol": -1.45, "RPBE": -1.37}, {"member": "Si", "note": "In 1 of 6 places it took a host atom's site. Its record has doubts on 1 of 6 places.", "r²SCAN": -1.04, "PBEsol": -1.31, "RPBE": -1.06}, {"member": "K", "note": "In 5 of 6 places it took a host atom's site.", "r²SCAN": 1.72, "PBEsol": 2.02, "RPBE": 1.81}, {"member": "Ti", "note": "In 2 of 6 places it took a host atom's site. Its record has doubts on 1 of 6 places.", "r²SCAN": -1.14, "PBEsol": -1.25, "RPBE": -1.1}, {"member": "V", "note": "In 1 of 6 places it took a host atom's site.", "r²SCAN": 0.21, "PBEsol": 0.28, "RPBE": 0.28}, {"member": "Cr"}, {"member": "Mn"}, {"member": "Fe"}, {"member": "Co"}, {"member": "Ni"}, {"member": "Cu", "note": "Its record has doubts on 1 of 6 places.", "r²SCAN": 0.37, "PBEsol": 0.31, "RPBE": 0.34}, {"member": "Zn", "r²SCAN": -0.42, "PBEsol": -0.43, "RPBE": -0.37}, {"member": "Ga", "note": "In 2 of 6 places it took a host atom's site. Its record has doubts on 1 of 6 places.", "r²SCAN": -0.92, "PBEsol": -1.06, "RPBE": -0.91}, {"member": "Y", "note": "In 2 of 6 places it took a host atom's site.", "r²SCAN": -1.88, "PBEsol": -1.92, "RPBE": -1.8}, {"member": "Zr", "note": "In 2 of 6 places it took a host atom's site. Its record has doubts on 1 of 6 places.", "r²SCAN": -1.41, "PBEsol": -1.51, "RPBE": -1.37}, {"member": "Nb", "note": "In 3 of 6 places it took a host atom's site. Its record has doubts on 1 of 6 places.", "r²SCAN": -0.12, "PBEsol": -0.3, "RPBE": -0.16}, {"member": "Mo", "note": "In 1 of 6 places it took a host atom's site. Its record has doubts on 1 of 6 places.", "PBEsol": 1.26, "RPBE": 1.32}, {"member": "Ru", "note": "In 1 of 6 places it took a host atom's site. Its record has doubts on 5 of 6 places.", "r²SCAN": 1.6, "PBEsol": 1.57}, {"member": "Rh", "note": "In 2 of 6 places it took a host atom's site.", "r²SCAN": 0.63, "PBEsol": 0.63, "RPBE": 0.61}, {"member": "Pd", "note": "In 3 of 6 places it took a host atom's site. Its record has doubts on 1 of 6 places.", "r²SCAN": 0.32, "PBEsol": 0.23, "RPBE": 0.29}, {"member": "Ag", "note": "In 2 of 6 places it took a host atom's site.", "r²SCAN": 0.54, "PBEsol": 0.52, "RPBE": 0.54}, {"member": "In", "note": "In 2 of 6 places it took a host atom's site.", "r²SCAN": -0.63, "PBEsol": -0.56, "RPBE": -0.46}, {"member": "Sn", "note": "In 1 of 6 places it took a host atom's site.", "r²SCAN": -0.62, "PBEsol": -0.65, "RPBE": -0.6}, {"member": "Sb", "note": "In 2 of 6 places it took a host atom's site.", "PBEsol": -0.41, "RPBE": -0.27}, {"member": "La", "note": "In 3 of 6 places it took a host atom's site. Its record has doubts on 1 of 6 places.", "r²SCAN": -1.89, "PBEsol": -1.8, "RPBE": -1.87}, {"member": "Hf", "note": "In 3 of 6 places it took a host atom's site. Its record has doubts on 1 of 6 places.", "r²SCAN": -1.56, "PBEsol": -1.71, "RPBE": -1.52}, {"member": "Ta", "note": "In 3 of 6 places it took a host atom's site. Its record has doubts on 1 of 6 places.", "r²SCAN": -0.27, "PBEsol": -0.48, "RPBE": -0.34}, {"member": "W", "note": "In 1 of 6 places it took a host atom's site.", "r²SCAN": 1.59, "PBEsol": 1.21, "RPBE": 1.4}, {"member": "Re", "note": "In 1 of 6 places it took a host atom's site.", "r²SCAN": 2.19, "PBEsol": 2.04, "RPBE": 2.02}, {"member": "Ir", "note": "In 2 of 6 places it took a host atom's site. Its record has doubts on 1 of 6 places.", "r²SCAN": 1.03, "PBEsol": 1.05, "RPBE": 0.98}, {"member": "Pt", "note": "In 2 of 6 places it took a host atom's site. Its record has doubts on 1 of 6 places.", "r²SCAN": 0.43, "PBEsol": 0.45, "RPBE": 0.42}, {"member": "Au", "note": "In 4 of 6 places it took a host atom's site. Its record has doubts on 1 of 6 places.", "r²SCAN": 0.46, "PBEsol": 0.39, "RPBE": 0.45}, {"member": "Bi", "note": "In 4 of 6 places it took a host atom's site.", "PBEsol": 0.1, "RPBE": 0.12}]}, {"quantity": "the mean barrier of the lowest single hop that was found from where it came to rest, in eV", "methods_and_checks": ["Plane-wave PAW DFT, on paths that a learned potential proposed, in cells of 100 to 120 atoms that learned potentials quenched. The other methods are single points on them, and PBEsol's and RPBE's are scaled to their own volumes. This missed its check. In 16 scored cases in Pd–Cu–Si and Fe–Ni–B glasses, the main method's mean barrier was on average 58% from the measured activation energy of diffusion (as tabulated by Faupel et al., Rev. Mod. Phys., 2003), and too low in all, where our mark was 25%. So these single hops' barriers and rates shouldn't be taken for those of long-range diffusion. Changes between guests in one glass were off by a mean of 0.84 eV, or 95% of their measured size, and 29 of the 45 over 0.3 eV had the right sign. No solution energy was checked. Sites differ, so in nitrides and carbides a case's mean solution energy has a standard error of about 0.24 eV (34% of its typical size), and its mean barrier one of 0.23 eV (18%). In other hosts those are 0.16 eV (26%) and 0.18 eV (16%)."], "members": [{"member": "Be", "r²SCAN": 0.64, "PBEsol": 0.72, "RPBE": 0.58}, {"member": "B", "r²SCAN": 0.56, "PBEsol": 0.62, "RPBE": 0.52}, {"member": "Na", "note": "In 3 of 6 places it took a host atom's site.", "r²SCAN": 0.94, "PBEsol": 0.96, "RPBE": 0.86}, {"member": "Mg", "note": "In 1 of 6 places it took a host atom's site. Its record has doubts on 1 of 6 places.", "r²SCAN": 0.89, "PBEsol": 1.0, "RPBE": 0.81}, {"member": "Al", "note": "In 1 of 6 places it took a host atom's site. Its record has doubts on 1 of 6 places.", "r²SCAN": 0.6, "PBEsol": 0.64, "RPBE": 0.55}, {"member": "Si", "note": "In 1 of 6 places it took a host atom's site. Its record has doubts on 1 of 6 places.", "r²SCAN": 0.51, "RPBE": 0.46}, {"member": "K", "note": "In 5 of 6 places it took a host atom's site.", "r²SCAN": 1.29, "PBEsol": 1.31, "RPBE": 1.23}, {"member": "Ti", "note": "In 2 of 6 places it took a host atom's site. Its record has doubts on 1 of 6 places.", "r²SCAN": 0.74, "PBEsol": 0.8, "RPBE": 0.69}, {"member": "V", "note": "In 1 of 6 places it took a host atom's site.", "r²SCAN": 0.91, "PBEsol": 0.94, "RPBE": 0.81}, {"member": "Cr"}, {"member": "Mn"}, {"member": "Fe"}, {"member": "Co"}, {"member": "Ni"}, {"member": "Cu", "note": "Its record has doubts on 1 of 6 places.", "r²SCAN": 0.86, "PBEsol": 0.97, "RPBE": 0.8}, {"member": "Zn", "r²SCAN": 0.67, "PBEsol": 0.71, "RPBE": 0.6}, {"member": "Ga", "note": "In 2 of 6 places it took a host atom's site. Its record has doubts on 1 of 6 places.", "r²SCAN": 0.8, "PBEsol": 0.87, "RPBE": 0.75}, {"member": "Y", "note": "In 2 of 6 places it took a host atom's site.", "PBEsol": 1.03, "RPBE": 0.82}, {"member": "Zr", "note": "In 2 of 6 places it took a host atom's site. Its record has doubts on 1 of 6 places.", "r²SCAN": 0.85, "PBEsol": 0.95, "RPBE": 0.79}, {"member": "Nb", "note": "In 3 of 6 places it took a host atom's site. Its record has doubts on 1 of 6 places.", "r²SCAN": 0.97, "PBEsol": 1.12, "RPBE": 0.87}, {"member": "Mo", "note": "In 1 of 6 places it took a host atom's site. Its record has doubts on 1 of 6 places.", "r²SCAN": 0.96, "PBEsol": 0.97, "RPBE": 0.92}, {"member": "Ru", "note": "In 1 of 6 places it took a host atom's site. Its record has doubts on 5 of 6 places.", "r²SCAN": 1.0, "PBEsol": 1.08}, {"member": "Rh", "note": "In 2 of 6 places it took a host atom's site.", "r²SCAN": 0.95, "PBEsol": 0.97, "RPBE": 0.85}, {"member": "Pd", "note": "In 3 of 6 places it took a host atom's site. Its record has doubts on 1 of 6 places.", "r²SCAN": 1.04, "PBEsol": 1.15, "RPBE": 0.96}, {"member": "Ag", "note": "In 2 of 6 places it took a host atom's site.", "r²SCAN": 1.14, "PBEsol": 1.25, "RPBE": 1.04}, {"member": "In", "note": "In 2 of 6 places it took a host atom's site.", "PBEsol": 1.05, "RPBE": 0.81}, {"member": "Sn", "note": "In 1 of 6 places it took a host atom's site.", "r²SCAN": 0.99, "PBEsol": 1.04}, {"member": "Sb", "note": "In 2 of 6 places it took a host atom's site.", "r²SCAN": 0.87, "PBEsol": 1.05, "RPBE": 0.79}, {"member": "La", "note": "In 3 of 6 places it took a host atom's site. Its record has doubts on 1 of 6 places.", "r²SCAN": 0.98, "PBEsol": 1.06, "RPBE": 0.91}, {"member": "Hf", "note": "In 3 of 6 places it took a host atom's site. Its record has doubts on 1 of 6 places.", "r²SCAN": 0.91, "PBEsol": 1.11, "RPBE": 0.83}, {"member": "Ta", "note": "In 3 of 6 places it took a host atom's site. Its record has doubts on 1 of 6 places.", "r²SCAN": 0.98, "PBEsol": 1.09, "RPBE": 0.87}, {"member": "W", "note": "In 1 of 6 places it took a host atom's site.", "r²SCAN": 1.03, "PBEsol": 1.07, "RPBE": 0.96}, {"member": "Re", "note": "In 1 of 6 places it took a host atom's site.", "r²SCAN": 0.97, "PBEsol": 0.97, "RPBE": 0.89}, {"member": "Ir", "note": "In 2 of 6 places it took a host atom's site. Its record has doubts on 1 of 6 places.", "r²SCAN": 1.08, "PBEsol": 1.17, "RPBE": 0.97}, {"member": "Pt", "note": "In 2 of 6 places it took a host atom's site. Its record has doubts on 1 of 6 places.", "r²SCAN": 0.88, "PBEsol": 0.9, "RPBE": 0.8}, {"member": "Au", "note": "In 4 of 6 places it took a host atom's site. Its record has doubts on 1 of 6 places.", "r²SCAN": 1.05, "PBEsol": 1.14, "RPBE": 0.94}, {"member": "Bi", "note": "In 4 of 6 places it took a host atom's site.", "r²SCAN": 0.86, "PBEsol": 0.89, "RPBE": 0.81}]}, {"quantity": "the mean energy at that hop's top, against the guest's element, in eV", "methods_and_checks": ["Plane-wave PAW DFT, on paths that a learned potential proposed, in cells of 100 to 120 atoms that learned potentials quenched. The other methods are single points on them, and PBEsol's and RPBE's are scaled to their own volumes. This missed its check. In 16 scored cases in Pd–Cu–Si and Fe–Ni–B glasses, the main method's mean barrier was on average 58% from the measured activation energy of diffusion (as tabulated by Faupel et al., Rev. Mod. Phys., 2003), and too low in all, where our mark was 25%. So these single hops' barriers and rates shouldn't be taken for those of long-range diffusion. Changes between guests in one glass were off by a mean of 0.84 eV, or 95% of their measured size, and 29 of the 45 over 0.3 eV had the right sign. No solution energy was checked. Sites differ, so in nitrides and carbides a case's mean solution energy has a standard error of about 0.24 eV (34% of its typical size), and its mean barrier one of 0.23 eV (18%). In other hosts those are 0.16 eV (26%) and 0.18 eV (16%)."], "members": [{"member": "Be", "r²SCAN": -0.04, "PBEsol": -0.11, "RPBE": -0.13}, {"member": "B", "r²SCAN": 0.35, "PBEsol": 0.17, "RPBE": 0.3}, {"member": "Na", "note": "In 3 of 6 places it took a host atom's site.", "r²SCAN": 1.44, "PBEsol": 1.75, "RPBE": 1.41}, {"member": "Mg", "note": "In 1 of 6 places it took a host atom's site. Its record has doubts on 1 of 6 places.", "r²SCAN": -0.04, "PBEsol": 0.08, "RPBE": -0.19}, {"member": "Al", "note": "In 1 of 6 places it took a host atom's site. Its record has doubts on 1 of 6 places.", "r²SCAN": -0.73, "PBEsol": -0.81, "RPBE": -0.82}, {"member": "Si", "note": "In 1 of 6 places it took a host atom's site. Its record has doubts on 1 of 6 places.", "r²SCAN": -0.53, "PBEsol": -0.8, "RPBE": -0.6}, {"member": "K", "note": "In 5 of 6 places it took a host atom's site.", "r²SCAN": 3.01, "PBEsol": 3.33, "RPBE": 3.05}, {"member": "Ti", "note": "In 2 of 6 places it took a host atom's site. Its record has doubts on 1 of 6 places.", "r²SCAN": -0.41, "PBEsol": -0.45, "RPBE": -0.41}, {"member": "V", "note": "In 1 of 6 places it took a host atom's site.", "r²SCAN": 1.12, "PBEsol": 1.22, "RPBE": 1.09}, {"member": "Cr"}, {"member": "Mn"}, {"member": "Fe"}, {"member": "Co"}, {"member": "Ni"}, {"member": "Cu", "note": "Its record has doubts on 1 of 6 places.", "r²SCAN": 1.24, "PBEsol": 1.27, "RPBE": 1.14}, {"member": "Zn", "r²SCAN": 0.25, "PBEsol": 0.28, "RPBE": 0.23}, {"member": "Ga", "note": "In 2 of 6 places it took a host atom's site. Its record has doubts on 1 of 6 places.", "r²SCAN": -0.12, "PBEsol": -0.19, "RPBE": -0.16}, {"member": "Y", "note": "In 2 of 6 places it took a host atom's site.", "r²SCAN": -0.95, "PBEsol": -0.89, "RPBE": -0.99}, {"member": "Zr", "note": "In 2 of 6 places it took a host atom's site. Its record has doubts on 1 of 6 places.", "r²SCAN": -0.56, "PBEsol": -0.56, "RPBE": -0.58}, {"member": "Nb", "note": "In 3 of 6 places it took a host atom's site. Its record has doubts on 1 of 6 places.", "r²SCAN": 0.84, "PBEsol": 0.82, "RPBE": 0.71}, {"member": "Mo", "note": "In 1 of 6 places it took a host atom's site. Its record has doubts on 1 of 6 places.", "r²SCAN": 2.45, "PBEsol": 2.23, "RPBE": 2.23}, {"member": "Ru", "note": "In 1 of 6 places it took a host atom's site. Its record has doubts on 5 of 6 places.", "r²SCAN": 2.6, "PBEsol": 2.65, "RPBE": 2.43}, {"member": "Rh", "note": "In 2 of 6 places it took a host atom's site.", "r²SCAN": 1.58, "PBEsol": 1.6, "RPBE": 1.45}, {"member": "Pd", "note": "In 3 of 6 places it took a host atom's site. Its record has doubts on 1 of 6 places.", "r²SCAN": 1.37, "PBEsol": 1.38, "RPBE": 1.25}, {"member": "Ag", "note": "In 2 of 6 places it took a host atom's site.", "r²SCAN": 1.68, "PBEsol": 1.76, "RPBE": 1.58}, {"member": "In", "note": "In 2 of 6 places it took a host atom's site.", "r²SCAN": 0.31, "PBEsol": 0.48, "RPBE": 0.36}, {"member": "Sn", "note": "In 1 of 6 places it took a host atom's site.", "r²SCAN": 0.37, "PBEsol": 0.39, "RPBE": 0.33}, {"member": "Sb", "note": "In 2 of 6 places it took a host atom's site.", "r²SCAN": 0.64, "PBEsol": 0.64, "RPBE": 0.52}, {"member": "La", "note": "In 3 of 6 places it took a host atom's site. Its record has doubts on 1 of 6 places.", "r²SCAN": -0.91, "PBEsol": -0.73, "RPBE": -0.95}, {"member": "Hf", "note": "In 3 of 6 places it took a host atom's site. Its record has doubts on 1 of 6 places.", "r²SCAN": -0.65, "PBEsol": -0.6, "RPBE": -0.69}, {"member": "Ta", "note": "In 3 of 6 places it took a host atom's site. Its record has doubts on 1 of 6 places.", "r²SCAN": 0.7, "PBEsol": 0.61, "RPBE": 0.53}, {"member": "W", "note": "In 1 of 6 places it took a host atom's site.", "r²SCAN": 2.63, "PBEsol": 2.27, "RPBE": 2.35}, {"member": "Re", "note": "In 1 of 6 places it took a host atom's site.", "r²SCAN": 3.16, "PBEsol": 3.01, "RPBE": 2.91}, {"member": "Ir", "note": "In 2 of 6 places it took a host atom's site. Its record has doubts on 1 of 6 places.", "r²SCAN": 2.11, "PBEsol": 2.22, "RPBE": 1.95}, {"member": "Pt", "note": "In 2 of 6 places it took a host atom's site. Its record has doubts on 1 of 6 places.", "r²SCAN": 1.31, "PBEsol": 1.35, "RPBE": 1.22}, {"member": "Au", "note": "In 4 of 6 places it took a host atom's site. Its record has doubts on 1 of 6 places.", "r²SCAN": 1.51, "PBEsol": 1.52, "RPBE": 1.39}, {"member": "Bi", "note": "In 4 of 6 places it took a host atom's site.", "r²SCAN": 1.1, "PBEsol": 1.0}]}]}